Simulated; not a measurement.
{"formula": "Sr2InAlS5", "space_group": "Cmc2_1", "property": "surface energy and band edges", "of": {"face": "(0 2 1)", "terminations": ["half a plane of S, with S at 0.79 Å beneath it as cut", "half a plane of S, with S at 0.19 Å beneath it as cut"]}, "method": {"name": "r²SCAN on a slab", "program": "dft"}, "notes": ["The cut leaves half of one plane on each side, and a face that ends in a whole plane can have very different values.", "The cut breaks 10.3 Sr–S (3.03 to 3.39 Å), 3.4 Al–S (2.28 Å) and 3.4 In–S (3.00 Å) bonds per nm², besides 1.7 Sr–S (3.61 Å) contacts, for the two new faces together.", "The slab's two sides differ, so its energy and stress are their means, and any pair of numbers is in the order of the terminations.", "The slab is bare and stoichiometric. A learned potential (PET-OMat) chose its cut.", "The remaining notes are on the crystal's structure and ground state.", "The gap in r²SCAN is typically 20 to 30% too narrow, by our tests."], "caution": "Some of these results are doubtful; see the notes after them.", "values": {"mean_surface_energy_J_per_m2": null, "ionisation_energy_eV": null, "electron_affinity_eV": null}, "structure": {"cell": {"a": 3.877, "b": 17.774, "c": 12.196}, "sites": [["Sr", "4a", 0, 0.1128, 0], ["Sr", "4a", 0, 0.1242, 0.3657], ["In", "4a", 0, 0.2164, 0.6502], ["Al", "4a", 0, 0.4386, 0.2406], ["S", "4a", 0, 0.0476, 0.6396], ["S", "4a", 0, 0.2865, 0.0078], ["S", "4a", 0, 0.3161, 0.2968], ["S", "4a", 0, 0.3557, 0.6791], ["S", "4a", 0, 0.4984, 0.3992]], "relaxed_in": "r²SCAN", "starting_structure": "a calculated one from the Alexandria database", "slab": {"atoms": 108, "thickness_A": 21.5, "surface_cell": {"a": 7.75, "b": 15.21, "gamma": 82.7}}}, "ground_state": {"method": "r²SCAN", "program": "dft", "energy_above_hull_meV_per_atom": 23, "magnetic_order": "none"}, "notes_on_the_results": {"notes": ["As cut, the slab has an electric field inside, from a polar cut or from charge that passes between its sides, and it wasn't relaxed. Another termination of this face needn't have one. Such a field tilts a slab's levels, and makes its energy depend on its thickness. So its figures are unreliable, and none is given as a value."], "on_the_method": {"known_error": "None applies, since it gives no value."}}, "run_times": {"this_property": ["The learned potential PET-OMat, first guess at the structure, which DFT may not use (18 atoms): 9 s on 4 vCPUs (Intel Xeon).", "The learned potential PET-OMat, screening and relaxations of candidate slabs, 4 runs (at most 128 atoms): from 35 s (1 face) to 7.7 min (15 faces) on 16 vCPUs (AMD EPYC), summing to 13 min.", "r²SCAN relaxation in a fixed cell, 8 runs (cell with vacuum): from 18 s (36 atoms, 10 k-points, 7 steps) to 3.6 min (162 atoms, 2 k-points, 11 steps) on 16 vCPUs (AMD EPYC), summing to 9.9 min.", "r²SCAN single point, 6 runs: from 23 s (18 atoms, 36 k-points) to 60 s (36 atoms, 12 k-points, cell with vacuum) on 4 vCPUs (AMD EPYC), summing to 3.8 min.", "r²SCAN single point, 19 runs: from 13 s (18 atoms, 52 k-points) to 4.2 min (108 atoms, 28 k-points, cell with vacuum) on 16 vCPUs (AMD EPYC), summing to 26 min.", "r²SCAN single point with band energies, 4 runs (cell with vacuum): from 63 s (54 atoms, 12 k-points, bands at 21 k-points) to 5.6 min (162 atoms, 4 k-points, bands at 12 k-points) on 16 vCPUs (AMD EPYC), summing to 13 min.", "r²SCAN single point with band energies, 2 runs (18 atoms, bands at 1 k-point): 14 s (20 k-points) and 16 s (24 k-points) on 4 vCPUs (AMD EPYC).", "HSE06 single point, 4 runs: from 18 s (18 atoms, 24 k-points) to 90 s (108 atoms, 1 k-point, cell with vacuum) on 16 vCPUs (AMD EPYC), summing to 3.7 min.", "Together these used 18 vCPU-hours.", "These runs were for 7 cuts of its faces together."]}}